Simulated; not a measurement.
{"formula": "Y2Fe3B6", "space_group": "Cmmm", "property": "magnetocrystalline anisotropy and orbital moments", "method": {"name": "r²SCAN with spin–orbit coupling, in the projected form, by second variation, summed by tetrahedra, without the spins' canting", "program": "dft", "known_error": "On 20 ferromagnetic metals in our tests, given their measured structures and orders, it had the measured easy direction for 16 and the anisotropy constant within a factor of two for 10, but another order can reverse its sign. r²SCAN has no unique form for spins that can tilt. On 60 random magnets with small cells, in the DFT code but with smearing, older PAW data and coarser k-meshes, the spin–orbit part in its multicollinear form, which we trust less, differed from the projected form's by a median of 21%, and had the other sign for 6."}, "notes": ["The anisotropy is for 0 K, and includes the dipolar energy. We haven't tested the orbital moments against measurements.", "The remaining notes are on the crystal's structure and ground state.", "r²SCAN puts the magnetic metals Cr, Fe and Co too low in energy beside many of their compounds, so one that has been made can seem unstable, most of all where that element is among its competing phases.", "r²SCAN can give a metal moments that are too large, or that the real one lacks, and can choose the wrong order."], "values": {"anisotropy_constant_MJ_per_m3": 0.24, "anisotropy_energy_meV_per_magnetic_atom": 0.059, "easy_axis": "c", "hard_axis": "[0.16 1 0]", "direction_is_clear_of_the_k_point_error": true, "orbital_moments_μB": {"spins along c": {"Y": -0.003, "Fe1": 0.034, "Fe2": 0.057}, "spins along [1 −0.12 0]": {"Y": -0.004, "Fe1": 0.048, "Fe2": 0.032}}}, "structure": {"cell": {"a": 7.62, "b": 8.949, "c": 3.481}, "sites": [["Y", "4i", 0, 0.2151, 0], ["Fe", "2c", 0.5, 0, 0.5], ["Fe", "4g", 0.292, 0, 0], ["B", "4h", 0.1195, 0, 0.5], ["B", "8q", 0.2345, 0.3469, 0.5]], "relaxed_in": "r²SCAN", "starting_structure": "a calculated one from the Alexandria database"}, "ground_state": {"method": "r²SCAN", "program": "dft", "energy_above_hull_meV_per_atom": 29, "magnetic_order": "antiferromagnetic"}, "notes_on_the_results": {"notes": ["In the calculated order, spins are parallel out to 3.48 Å, and opposed in all of the Fe2–Fe2 pairs at 4.45 Å and in half at 4.52 Å. An element's sites are numbered as they come in the structure. The real crystal's pattern can be another.", "Spin–orbit coupling is added to the collinear state by second variation. In r²SCAN the spin moments within atomic spheres are Y ±0.03, Fe1 ±2.25, Fe2 ±2.01, B2 ±0.04 μB.", "The easiest direction is c. Spins along [1 −0.12 0] cost 0.059 meV per magnetic atom more, and along [0.16 1 0], the hardest, 0.137. The barrier between the first two is K = 0.240 MJ/m³, to within about 0.007 from the k-points and how they are summed. The order has less symmetry than the crystal, and this is for the domain whose spins are reversed by the shortest step along [1 −1 0] and kept by that along [110].", "In meV per magnetic atom, the energy along [1 −0.12 0] less that along c is made of +0.0250 from spin–orbit coupling in second variation with smearing, −0.0024 from removing the smearing and +0.0366 from the dipolar fields between the atoms (without a sample's shape). Half the change in each element's spin–orbit energy is Y +0.0123, Fe +0.0162, B +0.0003. That splits what two elements cause together equally between them, and would add up to the first part if second order were exact.", "Orbital moments are means over a site's atoms, projected on orthogonalised (Löwdin) atomic orbitals, in second variation, and positive where parallel to the atom's spin.", "The dipolar part is summed over the spin density of the run without spin–orbit coupling. It leaves out each atom's field on itself, taking an atom to be all the points that lie nearest to it. With touching spheres as the atoms, it would be +0.0358 meV per magnetic atom, in place of +0.0366.", "In its projected form, r²SCAN sees the spin density only along the direction that is being tested, so a tilt of the spins away from that direction has no exchange field. Symmetry lets the spins cant when they lie along some of these directions. The projected form leaves out the energy of that canting, which can exceed the whole anisotropy, and reverse its sign.", "The finest k-mesh has 1,536 points. The directions' energies are summed on it by tetrahedra, which have no smearing but converge more slowly with the k-mesh. The density, the spin and orbital moments and the elements' shares have a Gaussian smearing of 0.1 eV. The PAW data and the cutoff, of 561 eV, are the defaults of the DFT code."]}, "run_times": {"this_property": ["r²SCAN single point (22 atoms, 192 k-points, spin-polarised): 35 s on 8 vCPUs (Intel Xeon).", "NumPy and SciPy, dipolar sum over the spin density: 8 s on 8 vCPUs (Intel Xeon).", "r²SCAN single point with force-theorem magnetic anisotropy, continued from the converged state (22 atoms, 192 k-points, 1,536-point k-mesh for the non-self-consistent bands, spin-polarised): 9.6 min on 8 vCPUs (Intel Xeon).", "Together these used 83 vCPU-minutes."]}}